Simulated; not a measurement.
{"formula": "PtAu2Zn6", "space_group": "Fmmm", "property": "optical response and colour of a metal", "method": {"name": "r²SCAN", "program": "dft", "known_error": "In our tests on 21 metals, its reflectance near 633 nm missed the measured one by 4 percentage points in the median, but by 19 to 28 in copper, TiN and AuAl₂, and in an earlier test by 38 in VN."}, "notes": ["The spectrum is that of independent particles, without local fields or spin–orbit coupling. The free electrons' damping isn't calculated, but taken as 0.1 eV. The transitions between bands are smeared by 0.1 eV, and their lifetimes, which would smooth peaks and dips, are left out.", "A reflectance is a flat surface's at normal incidence, and the colour is that of its mirror reflection in daylight. They and ε are means over polarisations. The film is free-standing and has that mean ε, and the sunlight is AM1.5G. The sphere is far smaller than the wavelength, and a value for a range is a mean over photon energy. The dip is the lowest clear local minimum from 390 to 750 nm, and its place is only rough.", "r²SCAN puts the filled d bands of Au too high, so any transitions from them begin too low, in a true metal by some tenths of an eV.", "The lowest plasmon is taken as the first energy at which ε₁ rises through zero with an ε₂ under 2, or under 5 if that zero is sharp. The strongest peak of energy loss can lie far higher. Over 8 eV ε₁ often grazes zero, so the plasmon can be many eV wide, and another zero could have counted. Its energy hasn't been tested against measurement."], "values": {"unscreened_plasma_energy_of_free_electrons_eV": 7.12, "least_unscreened_plasma_energy_over_polarisations_eV": 6.13, "polarisation_of_plasmon_and_onset": "along a", "lowest_plasmon_eV": 11.71, "interband_onset_eV": null, "reflectance_percent": {"450 nm": 53, "550 nm": 68, "633 nm": 72, "650 nm": 72}, "permittivity_at_633_nm": {"ε1": -16, "ε2": 15}, "dip_in_reflectance": {"wavelength_nm": 430, "reflectance_percent": 52}, "interband_ε2": {"0.5 eV": 104, "0.75 eV": 58, "1 eV": 29, "1.25 eV": 24, "1.5 eV": 22, "2 eV": 14, "3 eV": 13, "5 eV": 5.6}, "plasmonic_quality_−ε1/ε2_at_633_nm": 1.0, "colour_CIELAB": {"L*": 85, "a*": 1, "b*": 13, "C*": 13}, "sunlight_absorbed_by_an_opaque_piece_percent": 26, "daylight_through_a_10_nm_film_percent": 31, "width_of_hyperbolic_range_eV": 0.0, "absorption_of_a_small_sphere_in_water_um2_per_um3": {"400 to 700 nm": 18, "700 to 1350 nm": 2.9}, "mean_interband_ε2_from_800_to_2500_nm": 43}, "structure": {"cell": {"a": 4.606, "b": 8.355, "c": 13.842}, "sites": [["Pt", "4a", 0, 0, 0], ["Au", "8i", 0, 0, 0.3371], ["Zn", "8h", 0, 0.3281, 0], ["Zn", "16m", 0, 0.1667, 0.1662]], "relaxed_in": "r²SCAN", "starting_structure": "a calculated one from the Alexandria database"}, "ground_state": {"method": "r²SCAN", "program": "dft", "energy_above_hull_meV_per_atom": 47, "magnetic_order": "none"}, "notes_on_the_results": {"notes": ["The free electrons' plasma energy is 7.12 eV (7.7 along a, 7.4 along b and 6.1 along c). The plasmon is given for light polarised along a, where the crystal conducts best. That polarisation's ε₁ first rises through zero at 10.53 eV, but with an ε₂ of 2.1 that is too damped to count as a plasmon. With such a loss a zero counts only if its width is under a fifth of its energy, and this one's width is 9.37 eV. The lowest zero that is sharp, or has little loss, is the plasmon at 11.71 eV.", "Up to 8 eV, the mean ε₂ of the transitions between bands has a local peak of 13 at 3.1 eV. For light polarised along a, the ε₂ of the transitions between bands is already over 1 at 0.3 eV, the lowest energy that is looked at, so no onset is given. A clear window, in which it stays under 1 just above the plasmon, is looked for only where the plasmon lies under 5 eV.", "At 633 nm, by axis, ε is −19 + 15i along a, −9.3 + 13i along b and −18 + 18i along c. Depending on the polarisation, it reflects 78% along a, 65% along b and 75% along c, a contrast of 13 points.", "The absorption of a small sphere of it in water has no strong, clear peak between 0.5 and 5 eV, but rises to 96 μm² per μm³ by 5 eV. The sphere's plasmon needs ε₁ near −3.5 and a small ε₂.", "From 2.50 eV to 3.16 eV, ε₁ is negative for one polarisation and positive for another. But to count as hyperbolic it has to be larger in size than ε₂ in both, and no such range is 0.05 eV wide. Within that stretch it comes nearest at 2.64 eV, where ε is −7.0 + 10i along a, 3.0 + 9.6i along b and −7.8 + 11i along c."]}, "run_times": {"this_property": ["r²SCAN single point with independent-particle optics (9 atoms, 480 k-points, 240-point k-mesh for the optics, 112 bands, k·p interpolation between the k-points): 1.7 min on 4 vCPUs (AMD EPYC)."]}}